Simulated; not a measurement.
{"property": "core-level binding energies and their shifts (XPS)", "surface": "hydroxylated anatase TiO₂(001), with 4.7 terminal OH per nm²", "species": "HNMe2 (dimethylamine), after a reaction on the surface. It has become C2H8N (with H from the slab, with no bond to the surface). Within the slab 1 O–H bond opened.", "structure_from": "r²SCAN+rVV10 in our DFT code relaxed it, after a search with a learned potential. That search was for the whole adsorbate and met this product on the way, so other products may lie lower, and the barrier to it wasn't calculated. In that functional it lies at -1.39 eV from the clean slab and the free adsorbate.", "series": ["Core levels of the products of the adsorption of ammonia and the methylamines on hydroxylated anatase TiO₂(001), with 4.7 terminal OH per nm², changing the number of methyl groups", "Core levels of the products of the adsorption of HNMe2 on hydroxylated crystalline oxides, changing the oxide", "Core levels of the products of the adsorption of HNMe2 on anatase TiO₂(001), changing how the surface is ended"], "slab": "The slab was cut from the bulk crystal, with 4 trilayers, of which the lowest 2 are held. Split water has opened every third row of its Ti–O–Ti bridges, at places that were sought with the learned potential PET-MAD and ranked in r²SCAN+rVV10. Its back has the same ending, which is held too. Here its cell has 19 H, 78 O, 36 Ti, 2 C and N in all, on 1.28 nm², which makes 0.78 of the added species per nm². The spacing of the opened rows is this cell's, and the slab leaves out the real clean face's reconstruction. One OH in six gives no hydrogen bond.", "definition": "A binding energy is the energy that takes one electron out of that atom's core shell, with the other electrons relaxed and the nuclei held, as in the main line of an X-ray photoelectron spectrum (XPS). It counts from the clean face's vacuum level, with the substrate's own lines held where they are on the clean face, as spectra are aligned in practice. A measured spectrum counts from the sample's Fermi level, and so lies several eV lower, so it's the distances between the lines here, the substrate's included, that compare with one. A shift is this line less the other, so that a positive one is a higher binding energy. Its initial-state part is the change in the depth of the shell's Kohn–Sham level without a hole, and its final-state part is the rest, which is negative where the hole is better screened. Satellites, multiplets and vibrations are left out.", "method": "Plane-wave PAW DFT in VASP 6.6.1, in r²SCAN, HSE06 and PBEsol, all on that one structure, with a cutoff of 450 eV, real-space projectors, Gaussian smearing of 0.05 eV, a shifted 2×2 mesh, and the Coulomb kernel cut off across the vacuum. The PAW files are H, O, Ti_sv, C and N_GW. Each energy is the difference of two self-consistent total energies, with and without the hole (ΔSCF). The hole is spherical and has no spin, and the rest of the core is frozen. The runs have no spin. The electron leaves the slab. Our own classical correction turns the thin slab, with a hole in every cell, into a thick solid with one hole. It treats the hole as a charge in a layered dielectric (after Komsa and Pasquarello, Phys. Rev. Lett. 110, 095505, 2013), whose permittivity is the slab's own answer to a field in r²SCAN. With a hole the bands' fillings are held, with few or no empty bands, so VASP's warnings of too few bands and of their order are expected. The energy is minimised until a step gains under 3 meV, or for at most 16 steps (twice, if those still gain over 30), in PBEsol from the ground state's orbitals, and then in each other functional from the last one's. That aims at the state which grows out of the ground state, though where the hole pulls an empty level down, electrons can drift into it. HSE06 took one point of that mesh, plus r²SCAN's change from there to the whole mesh. Charges are Bader's, from critic2, and count the hole's own. They're only a rough guide to a shift, since a hole makes its atom's basin swell, and the border between two atoms of one element moves easily. So a species' gain of Bader electrons overstates what the hole draws from the slab, most of all where its atom is bonded to the surface. A bond here is a distance within about 0.4 Å of the sum of two covalent radii.", "scale": "The calculation gives only differences, so each functional is made to match one measured line of each element, which no shift depends on: N 1s at 405.52 eV in NH3 gas (as given by Jana and Herbert, 2023); C 1s at 290.84 eV in CH4 gas (as given by Wang and Chong, 2025); O 1s at 539.9 eV in H2O gas (as given by Ozaki et al., 2016); Ti 2p3/2 at 453.8 eV from the Fermi level in titanium (as given by the X-Ray Data Booklet), with HSE06 made to match r²SCAN on TiCl4 gas instead. ", "known_errors": "Our lab check was on OH, water and small molecules on oxides, half of them on TiO₂. r²SCAN missed 14 measured shifts between two lines of one element in one sample by 0.30 eV on average, or 11% of their mean size (HSE06 by 0.31 eV and PBEsol by 0.29 eV), and by 1.1 at most, and had the right sign in 14 of the 14 of 0.2 eV or more. It missed 4 distances between lines of unlike elements by 0.34 eV on average, or 0.16% (HSE06 by 0.26 eV and PBEsol by 0.53 eV), and by 0.5 at most. That met our own marks. The scale of Ti is set in a metallic crystal, and carries over to other materials less well. On such scales r²SCAN's binding energies of gases were off from measurements by -0.1 to +0.1 eV for Sn, -1.2 to -0.3 eV for Ti, -1.1 to -0.3 eV for Cr, +0.3 to +0.4 eV for Fe and +0.2 to +0.9 eV for Co (at most 0.3%), and no other element was tested. A distance between such a line and another element's has that error too, and shifts between like compounds should be surer. On the molecules by which we chose the PAW files, r²SCAN's shifts differed on average from those of all-electron PySCF, whose whole core relaxes, by 0.04 eV for N (1%; 8 molecules; 0.02 eV in the final-state part alone), 0.05 eV for C (1%; 10 molecules; 0.03 eV in the final-state part alone), 0.03 eV for O (2%; 8 molecules; 0.05 eV in the final-state part alone) and 0.09 eV for Ti (3%; 3 molecules; 0.10 eV in the final-state part alone). In tests on a few insulators and semiconductors, a line moved by 0.03 eV on average and 0.16 at most with the holes twice as far apart, at the same coverage (21 holes, in PBEsol); by 0.03 eV on average and 0.10 at most with a thicker slab (9 holes, in PBEsol); by 0.01 eV on average and 0.08 at most with a finer k-mesh (15 holes, in PBEsol); by 0.03 eV on average and 0.13 at most with a cutoff of 600 eV and exact projectors (9 holes, in r²SCAN). Between our thin slabs of one compound, the distance of the substrate's own lines from each other varies by up to about 0.4 eV (0.7 in SrTiO₃). No shift of a surface species from a free molecule was checked against measurements, and such a one also has the error of the face's vacuum level. The lines are for this coverage, and include the field of the species in the other cells. In three PBEsol tests outside metals, a quarter of the coverage moved a line by 0.14 to 0.37 eV, or 14 to 27% of the species' change to the vacuum level. A line also depends on its structure: bonds 0.02 Å shorter moved one molecule's Hf 4f by 0.22 eV.", "substrate": {"about": "Its own lines are of a hole on one atom near the clean slab's middle, which is only 5 Å under its outermost atoms, moved by their initial-state shifts to the mean of that element's atoms there.", "binding_energy_eV": {"Ti 2p3/2": {"r²SCAN": 463.5, "HSE06": 463.84, "PBEsol": 463.03}, "O 1s": {"r²SCAN": 535.65, "HSE06": 535.76, "PBEsol": 535.69}}, "standard_deviation_of_those_atoms'_levels_in_r²SCAN_eV": {"Ti": 0.06, "O": 0.12}, "electronic_permittivity_in_the_slab's_middle_in_r²SCAN": 5.6, "change_of_the_vacuum_level_from_the_clean_face's_in_r²SCAN_eV": -1.17}, "lines": [{"line": "N 1s", "atom": "N1", "which_is": "N in C2H8N (which has no bond to the surface), bonded to 2 H and 2 C", "atoms_like_it_with_itself": 1, "bond_lengths_ang": {"H": [1.05, 1.06], "C": [1.48, 1.48]}, "hydrogen_bonds": ["donated to O, 1.60 Å from the H", "donated to O, 1.64 Å from the H"], "height_over_the_clean_face's_outermost_heavy_atom_ang": 1.6, "binding_energy_eV": {"r²SCAN": 407.1, "HSE06": 407.21, "PBEsol": 407.1}, "shifts": [{"from": "free HNMe2's N bonded to H and 2 C", "eV": {"r²SCAN": 2.24, "HSE06": 2.33, "PBEsol": 2.14}, "initial-state_part_in_r²SCAN_eV": 3.74, "final-state_part_in_r²SCAN_eV": -1.5}], "in_r²SCAN": {"bader_charge_without_and_with_the_hole_e": [-1.21, -1.24], "species'_gain_of_bader_electrons_with_the_hole": 0.17, "correction_for_the_hole's_images_already_included_eV": 2.87}}, {"line": "C 1s", "atom": "C2", "which_is": "C in C2H8N (which has no bond to the surface), bonded to 3 H and N", "atoms_like_it_with_itself": 2, "bond_lengths_ang": {"H": [1.09, 1.09, 1.09], "N": [1.48]}, "height_over_the_clean_face's_outermost_heavy_atom_ang": 2.5, "binding_energy_eV": {"r²SCAN": 292.46, "HSE06": 292.54, "PBEsol": 292.38}, "shifts": [{"from": "free HNMe2's C bonded to 3 H and N", "eV": {"r²SCAN": 1.06, "HSE06": 1.12, "PBEsol": 0.97}, "initial-state_part_in_r²SCAN_eV": 2.13, "final-state_part_in_r²SCAN_eV": -1.07}], "in_r²SCAN": {"bader_charge_without_and_with_the_hole_e": [0.42, -0.74], "species'_gain_of_bader_electrons_with_the_hole": 0.09, "range_of_the_like_atoms'_initial-state_shifts_from_this_one_eV": [0.0, 0.05], "correction_for_the_hole's_images_already_included_eV": 3.03}}, {"line": "O 1s", "atom": "O3", "which_is": "surface O bonded to Ti", "atoms_like_it_with_itself": 1, "bond_lengths_ang": {"Ti": [1.72]}, "hydrogen_bonds": ["accepted from O, 1.55 Å from the H", "accepted from O, 2.07 Å from the H", "accepted from N, 1.60 Å from the H"], "height_over_the_clean_face's_outermost_heavy_atom_ang": -0.2, "binding_energy_eV": {"r²SCAN": 535.31, "HSE06": 535.3, "PBEsol": 535.44}, "shifts": [{"from": "the substrate's own line", "eV": {"r²SCAN": -0.34, "HSE06": -0.46, "PBEsol": -0.25}, "initial-state_part_in_r²SCAN_eV": -0.67, "final-state_part_in_r²SCAN_eV": 0.33}], "in_r²SCAN": {"bader_charge_without_and_with_the_hole_e": [-1.11, -0.69], "correction_for_the_hole's_images_already_included_eV": 2.44}}], "agreement_of_the_functionals": {"shifts_whose_sign_they_agree_on": 3, "shifts_whose_sign_they_disagree_on": 0, "their_mean_span": "0.18 eV, or 15% of the shifts' mean size"}, "clean_face's_top_atoms'_binding_energies_in_r²SCAN_eV": ["O bonded to H and Ti, 0.1 Å deep: 536.17", "O bonded to H and Ti, 0.1 Å deep: 536.97", "O bonded to 2 Ti, 0.9 Å deep: 535.73", "O bonded to 3 Ti, 1.9 Å deep: 535.79", "O bonded to 3 Ti, 3.5 Å deep: 535.63"], "structure": {"about": "In Å, with z along the outward normal. The atoms with lines are numbered, and the rest of the species and the slab's nearest atoms follow.", "cell_ang": [[11.325, 0.0, 0.0], [0.0, 11.325, 0.0], [0.0, 0.0, 25.0]], "atoms": ["N1 0.00 0.00 0.00", "C2 0.01 1.15 0.93", "O3 1.92 0.13 -1.83", "H 0.82 0.07 -0.67", "C 0.02 -1.33 0.64", "H 0.03 2.06 0.34", "H -0.89 1.12 1.55", "H 0.90 1.10 1.56", "H -0.85 0.06 -0.62", "H 0.03 -2.09 -0.14", "H -0.88 -1.44 1.26", "H 0.91 -1.42 1.26", "H 1.79 1.67 -1.73", "O -2.10 0.16 -1.67", "Ti 1.66 -0.97 -3.13", "H 3.98 0.26 -1.65", "H -2.29 1.16 -1.70", "O 1.62 2.66 -1.66", "O 3.52 -0.99 -3.69", "O 1.57 -2.66 -2.39", "O -0.26 -0.74 -3.58", "Ti -2.16 -0.90 -3.14", "O 4.94 0.23 -1.82", "O -2.17 -2.58 -2.50", "O -2.58 2.66 -1.74", "O 1.62 -0.44 -5.12"]}, "run_times": ["the ground state of a slab in VASP, in PBEsol and then r²SCAN, with its answer to a field (136 atoms): 1,752 s on 16 vCPUs (Intel Xeon).", "the ground state of a slab in VASP, in PBEsol and then r²SCAN and then HSE06 (136 atoms): 2,559 s on 16 vCPUs (AMD EPYC).", "a core hole of a slab in VASP, in PBEsol and then r²SCAN, 3 runs (136 atoms): 741 to 1,074 s each on 16 vCPUs (AMD EPYC).", "a core hole of a slab in VASP, in PBEsol and then r²SCAN and then HSE06, 3 runs (136 atoms): 1,759 to 5,479 s each on 16 vCPUs (AMD EPYC)."]}